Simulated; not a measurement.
{"formula": "Zr5N6", "space_group": "C2/m", "property": "relaxed structure and formation energy", "method": {"name": "r²SCAN", "program": "dft", "known_error": "On compounds other than oxides and halides in our tests, it missed measured formation enthalpies by 0.06 eV per atom and volumes by 1.6% on average. Its competing phases and elements may have used one too. Put on one zero, their energies agreed within 0.13 meV per atom in nine of ten, but about one magnetic run in fifty ended in another state."}, "notes": ["A learned potential took the relaxation's first steps, and DFT finished it. No distortion of lower symmetry was looked for, except any that an order of spins or orbitals brings, so the crystal may be unstable against one.", "The hull is built from a list of measured and predicted phases of these elements, in the same method. Most of those were relaxed by a learned potential and then loosely by DFT, which in a few left the potential's cell as it was.", "In our tests the cohesive energies of 22 transition metals missed by 0.4 eV per atom on average, and a compound carries its elements' errors in proportion.", "The states at the Fermi level are averaged over about 0.1 eV.", "A label such as Zr1 counts that element's sites, in the structure's order.", "The formation energy is relative to ω-Zr (lower in r²SCAN than its usual form) and N₂ molecules.", "Our list of phases has no other structure of this formula, so none was compared."], "values": {"formation_energy_eV_per_atom": -1.836, "energy_above_hull_meV_per_atom": 28, "cohesive_energy_eV_per_atom": 7.03, "band_gap_eV": 0.0, "states_at_fermi_level_per_eV_per_atom": 0.25, "unenhanced_sommerfeld_coefficient_mJ_per_K2_per_mol_of_atoms": 0.58, "density_g_per_cm3": 6.33, "volume_Å3_per_atom": 12.89, "magnetic_order": "none", "dimensions_of_bonding": 3, "is_polar": false, "nearest_neighbours_Å": {"Zr–N": 2.18}, "neighbours": {"Zr1": "6 N (2 at 2.18 and 4 at 2.28 Å) and 10 Zr (4 at 3.19, 4 at 3.22 and 2 at 3.29 Å) [ZrN₆ octahedron, angles 84 to 96°]", "Zr2": "6 N (2 at 2.21, 2 at 2.25 and 2 at 2.29 Å) and 10 Zr at 3.09 to 3.29 Å [ZrN₆ octahedron, angles 86 to 97°]", "Zr3": "6 N (4 at 2.26 and 2 at 2.28 Å) and 9 Zr (6 at 3.22, 1 at 3.23 and 2 at 3.25 Å) [ZrN₆ octahedron, angles 88 to 96°]", "N1": "5 Zr (1 at 2.18, 2 at 2.25 and 2 at 2.26 Å)", "N2": "5 Zr at 2.21 to 2.29 Å"}, "lowest_mixture_of_other_formulas": [{"formula": "Zr4N5", "space_group": "C2/m", "share_of_atoms": 0.818, "formation_energy_eV_per_atom": -1.844, "structure_is_from": "OQMD"}, {"formula": "ZrN", "space_group": "P6_3/mmc", "share_of_atoms": 0.182, "formation_energy_eV_per_atom": -1.953, "structure_is_from": "our own calculations"}], "energy_above_that_mixture_meV_per_atom": 28}, "structure": {"cell": {"a": 5.59, "b": 9.662, "c": 5.563, "beta": 109.37}, "sites": [["Zr", "2a", 0, 0, 0], ["Zr", "4g", 0, 0.34, 0], ["Zr", "4h", 0, 0.167, 0.5], ["N", "4i", 0.2356, 0, 0.7567], ["N", "8j", 0.2366, 0.175, 0.2395]], "relaxed_in": "r²SCAN", "before_relaxation": {"source": "a calculated one from the Alexandria database", "space_group": "C2/m", "cell": {"a": 5.622, "b": 9.728, "c": 5.593, "beta": 109.33}, "sites": [["Zr", "2a", 0, 0, 0], ["Zr", "4g", 0, 0.3399, 0], ["Zr", "4h", 0, 0.1671, 0.5], ["N", "4i", 0.2375, 0, 0.7553], ["N", "8j", 0.2381, 0.1737, 0.2403]]}}, "notes_on_the_results": {"notes": ["Through their 6 N, Zr1 and Zr2 each share edges with 10 Zr, and corners with 4 Zr (Zr–N–Zr 173 to 175°). Through its 6 N, Zr3 shares edges with 9 Zr, and corners with 6 Zr (Zr–N–Zr 173 to 175°).", "The ZrN in the mixture lies 16 meV per atom below a measured form, which is in space group Fm-3m (COD 1538058).", "The relaxed crystal is itself among the listed phases, one from Alexandria.", "No lower state came from starting with parallel spins."]}, "run_times": {"relaxation_and_ground_state": ["The learned potential PET-MAD, first guess at the structure, which DFT may not use (11 atoms): 16 s on 4 vCPUs (AMD EPYC).", "r²SCAN single point, 2 runs (11 atoms): 8 s (4×4×4 k-mesh, spin-polarised) and 11 s (294 k-points, light settings) on 4 vCPUs (AMD EPYC).", "r²SCAN single point, 3 runs (11 atoms): from 9 s (294 k-points, spin-polarised, light settings) to 12 s (600 k-points) on 16 vCPUs (AMD EPYC), summing to 31 s.", "r²SCAN relaxation, 2 runs (11 atoms): 12 s (288 k-points, 5 steps) and 17 s (600 k-points, 4 steps) on 16 vCPUs (AMD EPYC).", "r²SCAN single point with band energies (11 atoms, 288 k-points, bands at 452 k-points): 15 s on 16 vCPUs (AMD EPYC).", "Together these used 22 vCPU-minutes."]}}